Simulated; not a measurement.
{"formula": "MnPt5Zn4", "space_group": "P4/mmm", "property": "Bader charges", "method": {"name": "r²SCAN, with Bader's analysis of the density", "program": "our DFT code", "known_error": "In our tests on over 100 crystals, our DFT code's and VASP's mean charges of an element differed by 0.01 e in the median, and by about 0.3 e at most, in perchlorates, where our DFT code's match a calculation with all the electrons."}, "notes": ["Sites are numbered by element in the order of the structure's list, and are given only where an element's atoms differ by 0.05 e or more.", "A Bader charge is not an oxidation state: in a salt it's usually smaller, and in an alloy it also counts how the atoms share the space.", "Our own script averages the atoms' charges, and gives any maximum of the density on a bond between two like atoms of a non-metal or metalloid to those atoms.", "Electrons between the atoms, as in an electride, count as an atom's unless the density has a maximum there.", "The values leave out spin–orbit coupling.", "The remaining notes are on the crystal's structure and ground state.", "r²SCAN can give a metal moments that are too large, or that the real one lacks, and can choose the wrong order."], "values": {"mean_charges_e": {"Mn": 0.99, "Pt": -0.73, "Zn": 0.66}, "charges_of_unlike_sites_e": {"Pt1": -0.67, "Pt2": -0.81, "Pt3": -0.67}, "mean_basin_volumes_Å3": {"Mn": 10.2, "Pt": 18.4, "Zn": 10.1}}, "structure": {"cell": {"a": 2.852, "c": 17.546}, "sites": [["Mn", "1a", 0, 0, 0], ["Pt", "1d", 0.5, 0.5, 0.5], ["Pt", "2h", 0.5, 0.5, 0.1037], ["Pt", "2h", 0.5, 0.5, 0.3016], ["Zn", "2g", 0, 0, 0.2029], ["Zn", "2g", 0, 0, 0.4008]], "relaxed_in": "r²SCAN", "starting_structure": "a calculated one from the Alexandria database"}, "ground_state": {"method": "r²SCAN", "program": "our DFT code", "energy_above_hull_meV_per_atom": 1, "magnetic_order": "antiferromagnetic"}, "run_times": {"this_property": ["Our DFT code, r²SCAN single point with Bader charges (20 atoms, 288 k-points, spin-polarised): 39 s on 16 vCPUs (AMD EPYC)."]}}